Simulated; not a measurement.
{"formula": "In3SnBi2", "space_group": "C2/c", "property": "relaxed structure and formation energy", "method": {"name": "r²SCAN+rVV10", "program": "dft"}, "notes": ["The values with spin–orbit coupling rest on a further run, with no atom moved. All the others leave it out.", "The hull is built from a list of measured and predicted phases of these elements, in the same method. Most of those were relaxed by a learned potential and then loosely by DFT, which in a few left the potential's cell as it was.", "Without spin–orbit coupling, which lowers free atoms of Tl, Pb, Bi and Po, the cohesive energy is too high.", "The states at the Fermi level are averaged over about 0.1 eV.", "A label such as In1 counts that element's sites, in the structure's order.", "The formation energy is relative to fcc In, grey Sn and rhombohedral Bi.", "Our list of phases has no other structure of this formula, so none was compared."], "caution": "Some of these results are doubtful; see the notes after them.", "values": {"formation_energy_eV_per_atom": 0.082, "energy_above_hull_meV_per_atom": 109, "cohesive_energy_eV_per_atom": 2.67, "band_gap_eV": 0.0, "states_at_fermi_level_per_eV_per_atom": 0.47, "unenhanced_sommerfeld_coefficient_mJ_per_K2_per_mol_of_atoms": 1.11, "density_g_per_cm3": 8.4, "volume_Å3_per_atom": 29.02, "magnetic_order": "none", "formation_energy_with_spin_orbit_eV_per_atom": 0.082, "band_gap_with_spin_orbit_eV": 0.0, "states_at_fermi_level_with_spin_orbit_per_eV_per_atom": 0.46, "dimensions_of_bonding": 3, "is_polar": false, "nearest_neighbours_Å": {"In–In": 3.04, "In–Sn": 3.08, "Bi–Bi": 3.17, "In–Bi": 3.21}, "neighbours": {"In1": "4 Bi (2 at 3.25 and 2 at 3.53 Å), 4 In (2 at 3.52 and 2 at 3.67 Å) and 2 Sn at 3.67 Å", "In2": "3 In (1 at 3.04, 1 at 3.52 and 1 at 3.67 Å), 2 Sn at 3.08 and 3.22 Å and 3 Bi (1 at 3.21, 1 at 3.23 and 1 at 3.56 Å)", "Sn": "6 In (2 at 3.08, 2 at 3.22 and 2 at 3.67 Å) and 4 Bi (2 at 3.30 and 2 at 3.46 Å)", "Bi": "2 Bi at 3.17 and 3.59 Å, 5 In at 3.21 to 3.56 Å and 2 Sn at 3.30 and 3.46 Å"}, "lowest_mixture_of_other_formulas": [{"formula": "InBi", "space_group": "F-43m", "share_of_atoms": 0.667, "formation_energy_eV_per_atom": -0.04, "structure_is_from": "the Materials Project"}, {"formula": "In", "share_of_atoms": 0.167}, {"formula": "Sn", "share_of_atoms": 0.167}], "energy_above_that_mixture_meV_per_atom": 109}, "structure": {"cell": {"a": 7.052, "b": 9.931, "c": 9.964, "beta": 93.53}, "sites": [["In", "4e", 0, 0.1361, 0.25], ["In", "8f", 0.2274, 0.3984, 0.032], ["Sn", "4e", 0, 0.532, 0.25], ["Bi", "8f", 0.1655, 0.1704, 0.6205]], "relaxed_in": "r²SCAN+rVV10", "before_relaxation": {"source": "a calculated one from the Alexandria database", "space_group": "C2/c", "cell": {"a": 7.749, "b": 9.498, "c": 9.828, "beta": 96.79}, "sites": [["In", "4e", 0, 0.1142, 0.25], ["In", "8f", 0.2383, 0.413, 0.0202], ["Sn", "4e", 0, 0.4784, 0.25], ["Bi", "8f", 0.148, 0.2052, 0.6281]]}}, "notes_on_the_results": {"notes": ["DFT reaches this structure both by itself and after a learned potential has taken the relaxation's first steps. No distortion of lower symmetry was looked for, except any that an order of spins or orbitals brings, so the crystal may be unstable against one.", "The crystal's relaxation moved far from the starting structure.", "The InBi in the mixture lies 13 meV per atom below a measured form, which is in space group P4/nmm (COD 9008957).", "No lower state came from starting with parallel or opposed spins."], "on_the_method": {"known_error": "On compounds with a large volume per atom in our tests, it missed measured formation enthalpies by 0.06 eV per atom and volumes by 1.7% on average. Its competing phases and elements may have used any of our builds. Put on one zero, their energies agreed within 0.13 meV per atom in nine of ten, but about one magnetic run in fifty ended in another state."}}, "run_times": {"relaxation_and_ground_state": ["The learned potential PET-MAD, first guess at the structure, which DFT may not use (12 atoms): 12 s on 4 vCPUs (Intel Xeon).", "r²SCAN+rVV10 single point, 2 runs (12 atoms, 30 k-points, spin-polarised): 21 to 22 s each on 4 vCPUs (Intel Xeon).", "r²SCAN+rVV10 single point, 9 runs: from 5 s (12 atoms, 96 k-points, light settings) to 23 s (24 atoms, 48 k-points, spin-polarised, light settings) on 16 vCPUs (Intel Xeon), summing to 2.4 min.", "r²SCAN+rVV10 relaxation, 5 runs (12 atoms): from 10 s (45 k-points, 6 steps) to 59 s (252 k-points, 12 steps) on 16 vCPUs (Intel Xeon), summing to 2.8 min.", "r²SCAN+rVV10 single point with band energies (12 atoms, 128 k-points, bands at 234 k-points): 24 s on 16 vCPUs (Intel Xeon).", "r²SCAN+rVV10 single point with density of states (12 atoms, 63 k-points, 504-point k-mesh for the density of states): 14 s on 16 vCPUs (Intel Xeon).", "r²SCAN+rVV10+SOC single point with density of states (12 atoms, 63 k-points, 504-point k-mesh for the density of states): 92 s on 16 vCPUs (Intel Xeon).", "Together these used 2.0 vCPU-hours."]}}